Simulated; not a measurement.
{"material": "amorphous Si₇₈Al₁₄B₈ oxynitride with 14% N", "family": "silicate glasses and oxynitrides", "design": {"base": "Si", "second": "Al", "second_percent": 14, "third": "B", "third_percent": 8, "fourth": null, "fourth_percent": 0, "nitrogen": 14}, "nominal_atomic_percent": {"Al": 5.06, "B": 2.89, "N": 8.94, "O": 54.91, "Si": 28.2}, "method": "One cell of this glass, which learned potentials quenched from the melt and DFT then relaxed. One cell's values scatter about the glass's. Springs kept the hot anions from pairing. So fast a quench leaves more disorder than a real glass has, and the composition may really crystallise or unmix. VASP then calculated the cells in r²SCAN+rVV10 at one k-point, without spin. A learned potential proposes how the ions follow a strain or a field, and directions in which it slides are pinned. That can leave one cell's modulus a fifth too high. The moduli are Voigt's averages, an upper bound. Neighbours are counted within 1.32 times the cation's usual distance to its three nearest anions, and their means are over the cations. The mean bond length averages each kind of bond's median. The formation energy is from the elements' crystals and molecules, with no correction. The electrons' responses are plain r²SCAN's. The spectrum is of independent electrons on a finer mesh, with the empty bands raised by HSE06's shift. Tauc's line is fitted where α is 30,000 to 200,000 per cm, and no gap is given where it ends well below the cells' lowest transitions. The index is at 633 nm, from ε∞ in a finite field, with that spectrum's dispersion.", "check_against_measurements": {"summary": "Against measurements on dense films and bulk glasses of oxides and oxynitrides, this method's mean error, and its root-mean-square error in a change, were: density 1% low and 5% (45 cases); Young's modulus 18% low and 21% (29 cases); index 1% high and 3% (34 cases); dielectric constant κ 3% low and 37% (76 cases); Tauc gap 13% low and 23% (31 cases, and 1 with no value). Over amorphous materials of all sorts, they were 1% high and 2% for 50 bond lengths, and 1% high and 13% for 53 coordination numbers. No formation energy or thermal conductivity was compared.", "properties": {"density": {"bar": "met", "least_change_taken_as_resolved": "12%"}, "Young's modulus": {"bar": "missed, with an error in a change of 21% (23% among films), against a bar of 11% and 64% for predicting no change", "least_change_taken_as_resolved": "26%"}, "refractive index": {"bar": "missed, with an error in a change of 4.1% among films, against a bar of 3.5% and 19% for predicting no change", "least_change_taken_as_resolved": "7%"}, "dielectric constant κ": {"bar": "missed, with an error in a change of 37% (45% among films), against a bar of 15% and 90% for predicting no change", "least_change_taken_as_resolved": "57%"}, "Tauc gap": {"bar": "missed, with an error in a change of 23%, against a bar of 9% and 39% for predicting no change", "least_change_taken_as_resolved": "26%"}, "mean bond length": {"bar": "missed, with an error in a change of 2.7% among films, against a bar of 2% and 22% for predicting no change", "least_change_taken_as_resolved": "4%"}, "mean coordination number": {"bar": "missed, with an error in a change of 13% (15% among films), against a bar of 10% and 69% for predicting no change", "least_change_taken_as_resolved": "17%"}}}, "atoms_in_the_cell": {"Al": 5, "B": 2, "N": 9, "O": 55, "Si": 29}, "density_g_per_cm3": 2.442, "youngs_modulus_gpa": 89.847, "mean_coordination": 3.917, "mean_bond_length_angstrom": 1.656, "formation_energy_ev_per_atom": -2.641, "bulk_modulus_gpa": 61.207, "shear_modulus_gpa": 35.786, "failures": [], "structure_from_the_learned_potential": {"cubic_cell_side_angstrom": 11.052, "positions_angstrom": {"Al": [[8.729, 9.966, 7.654], [9.412, 1.428, 7.689], [7.258, 10.785, 0.424], [3.445, 1.649, 9.077], [6.567, 0.92, 8.41]], "B": [[6.868, 8.258, 0.336], [1.258, 2.105, 7.421]], "N": [[6.604, 10.535, 2.187], [7.211, 7.263, 1.073], [10.887, 3.929, 1.4], [1.117, 10.964, 4.156], [4.326, 4.991, 3.875], [6.102, 9.688, 4.961], [7.754, 2.141, 7.609], [7.323, 7.892, 3.729], [4.548, 4.55, 1.461]], "O": [[6.716, 3.546, 5.478], [2.661, 0.707, 10.374], [2.142, 2.502, 8.298], [6.999, 4.905, 7.523], [3.895, 2.77, 10.544], [0.039, 8.517, 4.734], [0.677, 7.253, 6.981], [6.611, 9.321, 10.705], [9.2, 4.085, 6.412], [10.668, 1.45, 10.726], [7.253, 7.475, 6.534], [4.456, 4.977, 6.75], [2.201, 2.469, 1.416], [9.735, 0.035, 8.829], [5.029, 7.146, 5.287], [2.261, 8.73, 3.268], [2.594, 6.228, 5.482], [8.947, 10.699, 0.403], [10.739, 1.316, 2.164], [4.215, 11.002, 3.556], [2.011, 8.529, 0.639], [9.21, 5.506, 0.018], [8.068, 6.514, 9.0], [5.436, 6.862, 8.275], [8.397, 3.659, 9.617], [10.885, 2.527, 7.585], [9.209, 0.168, 6.405], [7.156, 10.375, 8.096], [8.726, 10.218, 3.982], [7.593, 1.332, 4.459], [4.491, 0.974, 1.245], [7.082, 1.217, 10.283], [10.095, 1.57, 4.607], [4.893, 1.226, 8.36], [1.145, 2.779, 3.685], [0.044, 6.933, 0.853], [3.655, 6.977, 2.025], [4.503, 4.964, 9.629], [1.035, 9.85, 6.69], [2.712, 6.155, 8.149], [3.413, 10.512, 5.893], [6.896, 5.252, 2.924], [5.256, 1.279, 5.456], [1.951, 5.004, 2.439], [1.489, 1.321, 6.35], [5.836, 2.782, 3.213], [0.87, 4.697, 6.686], [11.013, 9.248, 2.172], [6.349, 3.627, 11.051], [8.592, 2.524, 0.929], [11.001, 9.544, 10.601], [9.261, 6.096, 2.528], [9.686, 8.683, 7.096], [4.239, 9.421, 1.516], [10.251, 5.044, 8.634]], "Si": [[4.823, 4.079, 10.929], [0.404, 8.534, 0.763], [6.403, 7.981, 5.207], [4.784, 10.815, 5.058], [0.327, 1.369, 3.661], [10.146, 10.941, 10.452], [3.037, 8.437, 1.869], [10.182, 5.621, 1.273], [1.296, 3.549, 2.247], [7.223, 9.649, 3.539], [6.953, 6.5, 7.804], [10.21, 2.336, 1.005], [6.298, 2.227, 4.666], [4.157, 5.784, 5.346], [7.615, 2.734, 10.703], [0.044, 8.59, 6.367], [5.577, 4.344, 2.872], [7.682, 6.651, 2.548], [4.277, 5.718, 8.219], [1.734, 6.085, 6.84], [1.835, 10.901, 5.756], [3.213, 1.615, 0.507], [7.642, 3.609, 6.808], [8.914, 5.22, 9.552], [4.914, 10.741, 2.141], [0.788, 9.355, 3.561], [10.535, 4.191, 7.302], [3.492, 5.458, 2.446], [8.898, 0.525, 4.839]]}}, "structure_relaxed_by_dft": {"cubic_cell_side_angstrom": 11.037, "positions_angstrom": {"Al": [[8.713, 9.944, 7.643], [9.388, 1.422, 7.672], [7.257, 10.764, 0.408], [3.424, 1.646, 9.076], [6.547, 0.913, 8.389]], "B": [[6.858, 8.225, 0.334], [1.24, 2.106, 7.415]], "N": [[6.609, 10.529, 2.173], [7.172, 7.209, 1.058], [10.875, 3.924, 1.404], [1.108, 10.953, 4.149], [4.321, 4.959, 3.88], [6.091, 9.678, 4.944], [7.728, 2.134, 7.584], [7.315, 7.882, 3.714], [4.539, 4.546, 1.464]], "O": [[6.701, 3.556, 5.46], [2.639, 0.707, 10.374], [2.125, 2.497, 8.296], [6.995, 4.911, 7.515], [3.88, 2.772, 10.531], [0.038, 8.506, 4.725], [0.678, 7.242, 6.971], [6.618, 9.295, 10.684], [9.185, 4.083, 6.393], [10.663, 1.453, 10.708], [7.249, 7.476, 6.525], [4.46, 4.963, 6.75], [2.204, 2.469, 1.437], [9.721, 0.034, 8.811], [5.034, 7.127, 5.273], [2.263, 8.725, 3.267], [2.6, 6.224, 5.474], [8.947, 10.672, 0.395], [10.727, 1.313, 2.166], [4.222, 11.013, 3.55], [2.027, 8.497, 0.637], [9.189, 5.478, 0.026], [8.048, 6.518, 9.003], [5.423, 6.87, 8.263], [8.376, 3.652, 9.595], [10.851, 2.527, 7.586], [9.193, 0.157, 6.395], [7.14, 10.357, 8.078], [8.727, 10.207, 3.957], [7.572, 1.32, 4.457], [4.497, 0.983, 1.232], [7.077, 1.202, 10.262], [10.074, 1.58, 4.61], [4.879, 1.235, 8.366], [1.144, 2.787, 3.699], [0.041, 6.92, 0.833], [3.68, 6.974, 2.052], [4.519, 4.95, 9.612], [1.018, 9.845, 6.688], [2.705, 6.138, 8.143], [3.398, 10.501, 5.883], [6.895, 5.236, 2.926], [5.242, 1.291, 5.461], [1.947, 5.016, 2.442], [1.462, 1.329, 6.336], [5.833, 2.764, 3.195], [0.87, 4.682, 6.673], [11.009, 9.238, 2.154], [6.338, 3.599, 0.017], [8.58, 2.51, 0.931], [11.008, 9.531, 10.569], [9.253, 6.103, 2.526], [9.662, 8.662, 7.085], [4.238, 9.421, 1.521], [10.234, 5.044, 8.623]], "Si": [[4.819, 4.072, 10.92], [0.417, 8.516, 0.747], [6.402, 7.973, 5.191], [4.775, 10.81, 5.057], [0.324, 1.376, 3.668], [10.147, 10.925, 10.43], [3.047, 8.425, 1.875], [10.17, 5.611, 1.274], [1.296, 3.555, 2.26], [7.221, 9.637, 3.522], [6.943, 6.507, 7.796], [10.199, 2.333, 1.006], [6.286, 2.228, 4.659], [4.161, 5.767, 5.342], [7.608, 2.722, 10.686], [0.039, 8.575, 6.36], [5.575, 4.33, 2.866], [7.669, 6.639, 2.538], [4.274, 5.714, 8.213], [1.732, 6.073, 6.828], [1.821, 10.894, 5.751], [3.205, 1.621, 0.516], [7.625, 3.608, 6.795], [8.896, 5.216, 9.542], [4.923, 10.741, 2.137], [0.785, 9.346, 3.551], [10.515, 4.19, 7.29], [3.493, 5.453, 2.457], [8.883, 0.521, 4.83]]}}, "run_times": ["melt and quench on the learned potential PET-MAD-S 1.6 (with VASP's single points, to correct its pressure), 6 runs (100 to 102 atoms): 2,830 to 3,254 s each on 4 vCPUs (Intel Xeon).", "r²SCAN+rVV10 relaxation in VASP, 6 runs (100 to 102 atoms): 194 to 433 s each on 16 vCPUs (AMD EPYC, Intel Xeon).", "r²SCAN response to a field in VASP, 4 runs (100 to 102 atoms): 553 to 1,516 s each on 16 vCPUs (AMD EPYC, Intel Xeon).", "r²SCAN+rVV10 force constants in VASP, 4 runs (100 to 102 atoms): 513 to 778 s each on 16 vCPUs (AMD EPYC, Intel Xeon).", "r²SCAN+rVV10 elastic constants in VASP, 6 runs (100 to 102 atoms): 506 to 878 s each on 16 vCPUs (AMD EPYC, Intel Xeon).", "HSE06 levels in VASP, 4 runs (100 to 102 atoms): 123 to 153 s each on 16 vCPUs (AMD EPYC, Intel Xeon).", "r²SCAN optical spectrum in VASP, 4 runs (100 to 102 atoms): 347 to 628 s each on 16 vCPUs (AMD EPYC, Intel Xeon).", "r²SCAN response to a field in VASP (again, by damped steps, as the Born charges had missed their sum rule), 2 runs (100 to 102 atoms): 1,384 to 2,015 s each on 16 vCPUs (AMD EPYC)."]}